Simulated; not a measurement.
{"formula": "La2Zn15Ga2", "space_group": "R-3m", "property": "orbital make-up of the electronic states", "method": {"name": "r²SCAN, with Löwdin's projections of the states", "program": "our DFT code", "known_error": "In our tests on 61 crystals, our DFT code and VASP agreed within 0.05 eV on a centre and 1 point on a share nine times in ten, but another choice of orbitals often changes a share by 10 to 60% of itself, and typically moves a centre by 0.1 eV, or by 0.3 for an early metal's d and 0.7 for a metal's p."}, "notes": ["Our DFT code projects the states on free atoms' orbitals, made orthogonal by Löwdin's method, and our own script averages over energy, so counts and shares are approximate.", "A shell's centre is the mean energy of the middle 80% of its filled states, over all its element's atoms, and its marks are the means around their 10% and 90% points. Its count includes its share of the bonds, so a formally empty shell has one too.", "In our tests against measurement (in arXiv:1505.05245 and arXiv:2007.11150), r²SCAN put the d states of Zn and Cd 1.6 to 3.2 eV too high.", "Energies are from the Fermi level, and states are counted down to −12 eV, or −17 for La 5d, Zn 3d, Ga 4s and Ga 4p. A shell may have gaps between its marks, so its centre is a mean and needn't be a level. Weight in a distant band can pull a mark far out, and the centre too.", "Densities of states are of both spins, and are converged to about 5%, except beside narrow peaks and in dips. Those at the Fermi level are averaged over about 0.1 eV, so beside a steep edge they take in its tail.", "The d shell of La is wide enough to take in part of the neighbours' states, so its weight in the filled states and at the Fermi level can be too high.", "The f shell of La is empty in the free atom, so its count is mixed in from other states, and its weight in the filled states and at the Fermi level depends much on the projection."], "caution": "Some of these results are doubtful; see the notes after them.", "values": {"filled_shells": {"La 5d": {"electrons_per_atom": 3.3, "centre_eV": -2.44, "lower_mark_eV": -6.9, "upper_mark_eV": -0.6}, "La 4f": {"electrons_per_atom": 0.2, "centre_eV": -1.66, "lower_mark_eV": -6.0, "upper_mark_eV": -0.2}, "Zn 3d": {"electrons_per_atom": 10.0, "centre_eV": -7.91, "lower_mark_eV": -8.6, "upper_mark_eV": -7.4}, "Ga 4s": {"electrons_per_atom": 1.4, "centre_eV": -6.83, "lower_mark_eV": -10.4, "upper_mark_eV": -3.0}, "Ga 4p": {"electrons_per_atom": 3.1, "centre_eV": -3.9, "lower_mark_eV": -8.7, "upper_mark_eV": -1.1}}, "states_at_the_fermi_level_per_eV_per_atom": 0.21, "mean_states_per_eV_per_atom_in_ranges_from_the_fermi_level": {"−1.5 to 0 eV": 0.28, "−0.3 to 0 eV": 0.2, "0 to 0.3 eV": 0.23, "0 to 1.5 eV": 0.33}, "shares_at_the_fermi_level_percent": {"La 5d": 25, "Ga 4p": 9, "La 4f": 5, "Zn 3d": 2, "Ga 4s": 2, "the rest": 56}, "states_at_the_fermi_level_per_eV_per_atom_of_its_element": {"La 5d": 0.51, "La 4f": 0.11, "Zn 3d": 0.005, "Ga 4s": 0.038, "Ga 4p": 0.18}}, "structure": {"cell": {"a": 9.096, "c": 13.084}, "sites": [["La", "6c", 0, 0, 0.335], ["Zn", "9d", 0.5, 0, 0.5], ["Zn", "18f", 0.2977, 0, 0], ["Zn", "18h", 0.1622, 0.8378, 0.4898], ["Ga", "6c", 0, 0, 0.0976]], "relaxed_in": "r²SCAN", "starting_structure": "a calculated one from the Alexandria database"}, "ground_state": {"method": "r²SCAN", "program": "our DFT code", "energy_above_hull_meV_per_atom": 41, "magnetic_order": "none"}, "notes_on_the_results": {"notes": ["Within 1.5 eV of the Fermi level the density of states, per eV and atom and averaged over about 0.1 eV, is highest (0.52) at the upper end of that range. Within 1.5 eV of the Fermi level it is lowest (0.17) at −0.35 eV.", "The rest of the states lies in shells that aren't named, such as most elements' outer s, or in no orbital, as between the atoms. At the Fermi level it is so large that the named shells are a poor description. Most metals' empty p shells aren't projected on, so their neighbours' counts and shares take in part of that weight."]}, "run_times": {"this_property": ["Our DFT code, r²SCAN single point with density of states (19 atoms, 6×6×6 k-mesh, 10×10×10 k-mesh for the density of states): 45 s on 16 vCPUs (AMD EPYC)."]}}